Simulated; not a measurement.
{"formula": "Ba2(BO3)Br", "space_group": "P-3m1", "property": "point defect", "of": {"defect": "La on Ba's site", "site": ["Ba", "2d", "1/3", "2/3", 0.0733]}, "method": {"name": "HSE06 supercell at one k-point, with the atoms held where r²SCAN left them after a search in PBEsol, and corrected for its size", "program": "VASP 6.6.1, with our DFT code for the band gap and the permittivities, and pydefect 0.10.1 for the correction"}, "notes": ["Charges from +1 to −1 were calculated, in a supercell of 56 atoms whose images lie 11.1 Å apart. There, at one mean-value k-point, away from Γ, VASP relaxed eleven defect structures with PBEsol, and then, with r²SCAN, the best at each charge that the defect held. A relaxation stops, often at its first step in the second functional, once it is predicted to gain under 4 meV more in the first or 8 meV in the second, and that gain is counted. One that runs out of steps may have up to 50 meV left. The size correction (after Kumagai and Oba) uses a static permittivity of 7.5 to 9.5 by axis. Of two sites it is on the one that is lowest at a charge of +1, by 0.07 eV in PBEsol. Its other charges were started only there, and on another site its levels may differ.", "Only the nearest neighbours are listed, so longer bonds may be left out.", "The remaining notes are on the crystal's structure and ground state.", "The gap in r²SCAN is typically 20 to 30% too narrow, by our tests."], "caution": "Some of these results are doubtful; see the notes after them.", "structure": {"cell": {"a": 5.527, "c": 11.089}, "sites": [["Ba", "2d", "1/3", "2/3", 0.0733], ["Ba", "2d", "1/3", "2/3", 0.7019], ["B", "2c", 0, 0, 0.1322], ["O", "6i", 0.1449, 0.8551, 0.8681], ["Br", "2d", "1/3", "2/3", 0.3874]], "relaxed_in": "r²SCAN", "starting_structure": "a calculated one from the Open Quantum Materials Database"}, "values": {"host_band_gap_eV": 4.89, "stable_charges": null, "transition_levels": [{"charges": "+1/0", "above_valence_band_eV": null, "below_conduction_band_eV": null}]}, "ground_state": {"method": "r²SCAN", "program": "our DFT code", "energy_above_hull_meV_per_atom": 0, "magnetic_order": "none"}, "notes_on_the_results": {"notes": ["VASP then ran HSE06 on two of the defect's structures and on the perfect cell, with the atoms held. Those are the states that were stable in r²SCAN or might become so, with any other spin that lay lowest in PBEsol but that neither of the two could hold, and the hybrid hasn't tested any other charge. The valence-band top is the perfect cell's highest level, moved by r²SCAN's step from its k-point to the true top, and the gap of 4.9 eV is HSE06's by our DFT code.", "The study in r²SCAN has these doubts. At a charge of 0 the electron settles on La, whose empty 4f levels r²SCAN puts too low, so that charge's energy and levels aren't settled. The hybrid ran only on its structures, so a level beside a charge of 0 isn't settled here either.", "As the Fermi level rises through the gap, the defect's charge seems to go from +1 to 0. (+1/0) isn't settled: at a charge of 0, the study in r²SCAN, with self-interaction taken out, traps its electron, and the hybrid binds it less than that study does, and by under 0.6 eV if at all, on a structure from that study. It isn't known whether the defect can turn negative.", "Counting from the valence-band top, the study from r²SCAN's energies, in the same gap, has (+1/0) at 3.79 eV. That study's energy at a charge of 0 isn't plain r²SCAN's, whose self-interaction tends to spread a carrier. The trapped electron's energy is taken from its orbital, as calculated in the same structure without that carrier. Not all of that study's levels are settled.", "At a charge of +1, it has 9 O at 2.68 to 2.72 Å, 3 B at 3.16 Å and 1 Br at 3.43 Å, where Ba had 9 O at 2.85 to 2.90 Å, 3 B at 3.26 Å and 1 Br at 3.48 Å.", "With self-interaction taken out, the study in r²SCAN traps an electron 1.10 eV from the conduction-band bottom, at a charge of 0. Methods can differ by half an eV or more on such a carrier, even on one structure.", "Where La has a partly filled d or f shell, its levels are less sure, since its structures and spins come from semilocal functionals, and a hybrid too can misplace such a shell. At a charge of −1 the extra electrons spread widely from each of the search's usual starting structures that settled in PBEsol, whose conduction band lies too low. So four distorted starting structures were relaxed again at a k-point where that band lies 0.31 eV higher. None gave a settled structure with those electrons localised in the gap. A DX centre isn't ruled out.", "These further numbers aren't settled. A state at a charge of 0 isn't counted, since a carrier is bound less than in r²SCAN with its self-interaction taken out. If it is counted, then by HSE06's own states, at +1 and 0, (+1/0) lies 0.51 eV inside the conduction band.", "No starting structure put a second electron into the first one's distortion, so a state with two may lie lower than any here, which would deepen its level or add one.", "HSE06 often makes so wide a gap too narrow, by a few tenths of an eV or, in the widest, by over 2 eV, so levels may lie further from one edge or both than is given, and one just inside the true gap may be missed."], "on_the_method": {"known_error": "Twenty donors' levels were 0.13 eV from measured ones on average, but the eight deeper than 0.1 eV were 0.3 off and the worst 1.2."}}, "run_times": {"this_property": ["Our DFT code, r²SCAN single point (14 atoms, 36 k-points): 6 s on 4 vCPUs (Intel Xeon).", "Our DFT code, HSE06 single point with band energies (14 atoms, 36 k-points, bands at 1 k-point): 27 s on 16 vCPUs (Intel Xeon).", "Our DFT code, r²SCAN single point with band energies (14 atoms, 81 k-points, bands at 4 k-points): 6 s on 4 vCPUs (Intel Xeon).", "Our DFT code, r²SCAN DFPT Γ-point phonons, permittivity and Born charges with their ground state (14 atoms, 36 k-points, further k-points of its own for the field's response): 22 s on 16 vCPUs (AMD EPYC).", "pydefect, finite-size charge corrections, 17 runs: 2 to 3 s each on 4 vCPUs, summing to 38 s.", "Its runs, timed or not, include those on the perfect crystal, and the semilocal search for the defect's structures."]}}